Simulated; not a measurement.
{"formula": "KAg4F7", "space_group": "Cm", "property": "effective masses", "method": {"name": "r²SCAN without spin–orbit coupling or phonons, as the bare bands' conductivity masses, averaged over each edge's carriers at 300 K", "program": "The DFT code and BoltzTraP2 26.3.1"}, "notes": ["A carrier's mass is the harmonic mean over directions.", "The distance to the next band is the least at one k-point, among the states within 0.1 eV of the edge.", "The moments are held in their order, which a real crystal may have lost at 300 K. Another order, even of nearly the same energy, can halve or double a heavy mass.", "Values are capped at 50 mₑ. A heavier mass is only rough, and the interpolation's noise can make it far too light.", "The remaining notes are on the crystal's structure and ground state.", "r²SCAN can choose the wrong magnetic order, or give one to a crystal that really has none."], "caution": "Some of these results are doubtful; see the notes after them.", "structure": {"cell": {"a": 5.71, "b": 18.566, "c": 3.405, "beta": 100.09}, "sites": [["K", "2a", 0, 0, 0], ["Ag", "4b", 0.0072, 0.3917, 0.2763], ["Ag", "4b", 0.0209, 0.2013, 0.6183], ["F", "2a", 0.6288, 0, 0.3733], ["F", "4b", 0.2268, 0.0878, 0.5852], ["F", "4b", 0.2852, 0.3696, 0.9686], ["F", "4b", 0.3625, 0.213, 0.1543]], "relaxed_in": "r²SCAN", "starting_structure": "a calculated one from the Alexandria database"}, "values": {"electron_mass_mₑ": 10, "electron_masses_by_direction_mₑ": {"along b": 6.3, "at 4° from [10−1]": 8.5, "at 25° from [101]": "over 50"}, "electron_density_of_states_mass_mₑ": 11, "effective_density_of_conduction_states_at_300_K_per_cm3": 9.7e+20, "distance_to_the_next_conduction_band_of_its_spin_eV": 0.0, "hole_mass_mₑ": 7.2, "hole_masses_by_direction_mₑ": {"at 24° from [101]": 4.8, "at 4° from [10−1]": 7.2, "along b": 15}, "hole_density_of_states_mass_mₑ": 5.7, "effective_density_of_valence_states_at_300_K_per_cm3": 3.5e+20, "distance_to_the_next_valence_band_of_its_spin_eV": 0.0}, "ground_state": {"method": "r²SCAN", "program": "dft", "energy_above_hull_meV_per_atom": 6, "magnetic_order": "antiferromagnetic"}, "notes_on_the_results": {"notes": ["Electrons: 6.35 mₑ along b, 8.53 at 4° from [10−1] and 75 at 25° from [101], with a harmonic mean of 10.4. Their density-of-states mass, with all bands and valleys, is 11.4 mₑ. At the edge's own wavevector, the next band of its spin lies 0.17 eV higher. Among the states within 0.1 eV of the edge, that vertical distance falls to zero.", "The gap of these bands, 0.73 eV, is well under HSE06's, 2.09, so their edges may be other states than the real ones, or have other shapes.", "The magnetic cell is twice as large as the crystal's primitive cell. That folds the bands, so the next band can be the same one, brought from another wavevector.", "The remaining notes are on the crystal's structure and ground state.", "The crystal's relaxation began in space group P1 with 12 atoms in the primitive cell, and ended within 0.03 Å of the higher symmetry of space group Cm.", "Without a U, the gap in r²SCAN of a compound with moments on an open d shell can be several times too narrow."], "on_the_method": {"known_error": "We have no test on magnets or on bands as narrow as its electrons' and holes', whose masses depend strongly on the functional, and whose real carriers often hop as small polarons."}}, "run_times": {"this_property": ["r²SCAN single point with band energies, 8 runs (24 atoms, 140 k-points, spin-polarised): from 71 s (bands at 1 k-point) to 3.7 min (bands at 160 k-points) on 16 vCPUs, summing to 21 min.", "BoltzTraP2, band interpolation and Boltzmann transport (24 atoms, 22 bands, 374 irreducible k-points): 12 s on 4 vCPUs (AMD EPYC).", "Together these used 5.5 vCPU-hours."]}}